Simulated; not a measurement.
{"formula": "K4La3PuTe8", "space_group": "R-3m", "property": "refractive index and optical absorption", "method": {"name": "r²SCAN+rVV10 by independent particles, moved to HSE06's gap, without excitons, local fields, phonons or spin–orbit coupling", "program": "dft", "known_error": "We have no test on magnets, and in our tests on 54 other crystals with direct gaps over 1.2 eV, it missed the refractive index measured below the gap by 3% on average."}, "notes": ["Spin–orbit coupling, which is left out, splits a partly filled f shell, and may change the gap and this spectrum markedly.", "The onsets share the error of HSE06's gap. We have no test on such magnets, and in our tests on four magnetic dioxides of actinides HSE06 missed the measured gap by 0.3 eV on average.", "Coordinates of k are in the reciprocal axes of the conventional cell.", "The remaining notes are on the crystal's structure and ground state.", "A partly filled 5f shell has several states in r²SCAN, and a calculation can end in one that is up to 0.1 eV per atom above the lowest, with another gap and another ranking of the magnetic orders.", "With moments on an open 5f shell, the gap in r²SCAN+rVV10 was typically one to two thirds of HSE06's in our tests, both without spin–orbit coupling, which may narrow them.", "r²SCAN+rVV10 can choose the wrong magnetic order, or give one to a crystal that really has none."], "caution": "Some of these results are doubtful; see the notes after them.", "values": {"refractive_index_at_long_wavelengths": 2.36, "electronic_permittivity": 5.59, "refractive_index_at_589_nm": 2.6, "refractive_index_at_589_nm_by_polarisation": {"across c": 2.7, "along c": 2.41}, "birefringence_at_long_wavelengths": 0.166, "birefringence_at_589_nm": 0.341, "abbe_number": null, "onset_of_direct_absorption_at_1_per_μm_eV": 2.13, "onset_above_band_gap_eV": 0.23, "onset_of_direct_absorption_at_10_per_μm_eV": 3.36, "direct_absorption_at_589_nm_per_μm": 0.61, "efficiency_of_an_ideal_solar_cell_0.5_μm_thick_by_direct_absorption_percent": 15.2}, "structure": {"cell": {"a": 9.323, "c": 24.19}, "sites": [["K", "3a", 0, 0, 0], ["K", "9e", 0.5, 0, 0], ["La", "9d", 0.5, 0, 0.5], ["Pu", "3b", 0, 0, 0.5], ["Te", "6c", 0, 0, 0.2406], ["Te", "18h", 0.164, 0.836, 0.5727]], "relaxed_in": "r²SCAN+rVV10", "starting_structure": "a calculated one from the Alexandria database"}, "ground_state": {"method": "r²SCAN+rVV10", "program": "dft", "energy_above_hull_meV_per_atom": 1, "magnetic_order": "ferromagnetic", "kind_of_order_is_decided_in_this_method": false}, "notes_on_the_results": {"notes": ["Every transition is moved up by 0.95 eV, which makes the least direct gap 1.91 eV, as in HSE06. That is also its band gap. The calculated cell is nearly 4 copies of a smaller one, whose bands it folds together, so the least direct gap here may be an indirect gap of that smaller cell.", "The transition across r²SCAN+rVV10's least direct gap, at the zone-boundary point k = (0, 0.5, 1) in this cell's folded zone, is forbidden or nearly so: its Kane energy 2|p|²/m is under 0.01 eV. The first transition at that point whose mean Kane energy is 1 eV or more lies 1.69 eV higher.", "Some polarisation reaches 1 per μm at 2.11 eV, and at 2.63 eV all of them do, a spread of 0.52 eV. By axis, it is first reached at 2.12 eV across c and 2.63 eV along c. In between, the strongest absorption falls back to 0.57 per μm, at 2.27 eV.", "Up to 9 eV, the mean ε₂, smoothed by 0.1 eV, has peaks of 7.1 at 3.9 eV and 8.8 at 6.3 eV.", "Light of 589 nm lies above the direct gap, so the index there is the real part of a complex one, which we haven't tested and which can change fast with the wavelength. The mean index rises by 0.2270 from 656 to 486 nm, for an Abbe number of 7.1, which doesn't count, since the crystal absorbs at or near those wavelengths.", "Sunlight (AM1.5G) offers 16.8 mA/cm² above the band gap of 1.91 eV, of which a film 500 nm thick on a mirror, with no reflection at its front, absorbs 10.4. With only the radiative loss of a perfect absorber with that gap, a film's efficiency would be 15.2%. That is as uncertain as the absorption near the edge.", "The shift exceeds the gap that it corrects, so the strength of the absorption near the edge is uncertain. Where that absorption is strong, the index is uncertain too, even at long wavelengths. In a magnet one shift for all transitions is crude, and those within an ion's own shell, which colour many such crystals, are missing. Its magnetic order, with its orbitals, has less symmetry than the given structure, and so adds to any difference between polarisations. Domains, or warmth, would average that part out. With Pu, spin–orbit coupling could lower the edge by anything from almost nothing to about 1.2 eV, and no value from this spectrum is corrected for that. If p, d or f levels of Pu and Te form a band edge, spin–orbit coupling mixes them, which can brighten a weak or forbidden transition, though not one that parity forbids, and can shrink the spread between polarisations. r²SCAN+rVV10 misplaces the f levels of La and Pu, so the transitions from or to them are unreliable.", "The order of its spins splits polarisations that the given structure makes alike, so the spread of the onsets is unsure, and the birefringence may owe something to that order.", "The remaining notes are on the crystal's structure and ground state.", "The ground state's moments on plutonium are the spins alone, without the orbital moments that spin–orbit coupling brings. The real moments on plutonium, and their order, may be quite different, or they may vanish."]}, "run_times": {"this_property": ["HSE06 single point with band energies, 2 runs (16 atoms, 16 k-points, bands at 3 k-points, spin-polarised): 14 to 15 min each on 32 vCPUs (Intel Xeon).", "PBEsol+U single point, 2 runs (16 atoms, 9 k-points, spin-polarised): 29 to 53 s each on 4 vCPUs (Intel Xeon).", "PBEsol+U single point (16 atoms, 9 k-points, spin-polarised): 69 s on 16 vCPUs (Intel Xeon).", "PBEsol+U search for the lowest filling of the orbitals (16 atoms, 9 k-points, spin-polarised, light settings): 86 s on 4 vCPUs (Intel Xeon).", "r²SCAN+rVV10 single point with independent-particle optics, 2 runs (16 atoms, 72 k-points, spin-polarised): 3.2 min (1 k-point for the optics, 76 empty bands) and 75 min (150 empty bands, k·p interpolation between the k-points) on 16 vCPUs (Intel Xeon).", "Together these used 37 vCPU-hours."]}}